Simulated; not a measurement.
{"formula": "CoNbO4", "space_group": "C2/m", "property": "thermal expansion", "method": {"name": "the quasi-harmonic approximation to first order (Grüneisen's relation), by finite displacements in r²SCAN+U", "program": "The DFT code for the forces and stresses, with our own scripts for the phonons and their sums", "known_error": "In our test of r²SCAN on 31 insulators without moments, mostly simple and all bonded in three dimensions, the mean coefficient near 300 K was typically 9% from the measured one, and nine in ten were within 20%, while the seven whose axes were compared, all uniaxial, were typically 1 × 10⁻⁶/K off along an axis and 4 at worst, which a crystal that expands more may exceed."}, "notes": ["The phonons are frozen waves at 3 special wavevectors, in supercells of up to 48 atoms, with the crystal pulled and pushed by up to 0.8%.", "The modes and the stiffness are kept as at 0 K, so above 300 K a real crystal's coefficient usually rises further than these do.", "The full quasi-harmonic approximation, which lets the crystal soften as it swells and here, as a simplification, takes each frequency as a straight line in the strain, tends to overshoot in insulators.", "The listed modes are at the volume of 0 K, and their Grüneisen parameters are for pressure from all sides. A single mode's is less sure than a group's, above all at a low frequency.", "Left out are defects, melting and other changes of phase, and any anharmonicity beyond the modes' shift with strain.", "A mean coefficient is over the directions, and at one temperature unless a range is named. The bulk moduli are Reuss's bound. Those at 0 and 300 K are the static lattice's at those temperatures' volumes, so they have only the softening that comes from swelling. The modes are grouped by frequency, and their Grüneisen parameters are weighted by heat capacity. Those, the thermal pressures and any compliances are at the volume of 0 K with zero-point motion, and the mean coefficient is the thermal pressure over three times the modulus there.", "Wavevectors q are in the reciprocal axes of the conventional cell.", "The remaining notes are on the crystal's structure and ground state.", "In a compound of low-spin Fe, Co or Ni without moments, the gap in r²SCAN+U can be too wide as well as too narrow."], "caution": "Some of these results are doubtful; see the notes after them.", "values": {"mean_linear_expansion_at_300_K_1e-6_per_K": 3.1, "expansion_by_axis_at_300_K_1e-6_per_K": {"a": 0.3, "b": 4.2, "c": 4.5}, "principal_expansions_at_300_K_1e-6_per_K": [0.2, 4.2, 4.7], "mean_linear_expansion_by_temperature_1e-6_per_K": {"100 K": null, "200 K": 1.9, "300 K": 3.1, "400 K": 3.8, "500 K": 4.2, "700 K": 4.6, "1000 K": 4.9, "1300 K": 5.0}, "mean_linear_expansion_from_300_to_1000_K_1e-6_per_K": 4.4, "fully_quasi_harmonic_expansion_at_300_K_1e-6_per_K": 3.1, "mean_gruneisen_parameter_at_300_K": 0.69, "mean_frequency_by_third_of_the_modes_cm-1": {"lowest": 201, "middle": 391, "highest": 683}, "gruneisen_parameter_by_third_of_the_modes": {"lowest": 0.2, "middle": 0.9, "highest": 1.4}, "part_of_mean_expansion_by_third_of_the_modes_1e-6_per_K": {"lowest": 0.4, "middle": 1.4, "highest": 1.3}, "thermal_pressure_at_300_K_MPa_per_K": 1.7, "zero_point_swelling_percent_of_volume": 0.61, "volume_at_300_K_Å3_per_atom": 11.84, "density_at_300_K_g_per_cm3": 5.04, "static_bulk_modulus_GPa": 192, "bulk_modulus_at_0_K_GPa": 188, "bulk_modulus_at_300_K_GPa": 187, "heat_capacity_at_constant_pressure_at_300_K_J_per_K_mol_atoms": 17.7, "specific_heat_at_300_K_J_per_g_K": 0.491, "calculated_wavevectors": [{"at": "q = (0, 0, 1/4)", "percent_of_zone": 25.0, "modes_as_cm-1_and_gruneisen_parameter": [[44, -0.5], [48, -0.8], [114, 2.0], [118, 0.2], [164, 0.0], [186, 0.55], [186, -0.43], [208, 0.33], [221, 0.35], [269, -0.16], [279, 1.08], [301, 0.34], [302, -0.24], [314, 0.18], [320, 0.61], [334, 0.67], [352, 0.51], [354, 1.68], [383, 0.42], [396, 1.03], [435, 0.86], [463, 1.02], [504, 0.79], [508, 2.95], [522, 1.0], [526, 0.84], [531, 0.97], [534, 2.6], [559, 1.1], [597, 0.71], [627, 1.97], [642, 1.75], [793, 1.54], [819, 1.55], [926, 1.17], [1001, 1.0]]}, {"at": "q = (1, 0, −1/4)", "percent_of_zone": 25.0, "modes_as_cm-1_and_gruneisen_parameter": [[81, -1.2], [109, 0.3], [109, -0.1], [146, 0.3], [173, 0.95], [190, 0.25], [203, 1.33], [229, 0.45], [236, 0.51], [260, 0.81], [279, -0.33], [286, 1.28], [294, -0.25], [297, 1.38], [307, 0.23], [330, 0.06], [335, 0.87], [351, 0.54], [378, 0.16], [384, 1.38], [424, 0.98], [460, 1.02], [506, 0.93], [508, 2.94], [526, 0.79], [529, 0.65], [534, 2.58], [551, 0.78], [559, 0.94], [608, 0.92], [627, 1.97], [642, 1.75], [796, 1.63], [854, 1.41], [925, 1.17], [964, 1.09]]}, {"at": "q = (1/2, 1/2, −1/4)", "percent_of_zone": 50.0, "modes_as_cm-1_and_gruneisen_parameter": [[128, -0.8], [148, 0.1], [166, -0.5], [184, -0.76], [191, 0.18], [207, -0.03], [224, 0.84], [247, 0.71], [252, -0.23], [279, 1.13], [293, 0.14], [314, 0.87], [325, 1.36], [346, 1.12], [362, 0.61], [365, 1.16], [376, 0.84], [379, 1.26], [398, 1.16], [409, 0.54], [416, 0.86], [448, 1.03], [464, 0.96], [468, 1.16], [501, 1.23], [503, 1.08], [520, 0.87], [524, 0.84], [650, 1.67], [653, 1.62], [698, 1.83], [739, 1.69], [797, 1.58], [826, 1.52], [931, 1.17], [936, 1.16]]}]}, "measured": ["Measured: volume 11.76 Å³/atom (diffraction)."], "structure": {"cell": {"a": 12.075, "b": 3.803, "c": 6.456, "beta": 107.86}, "sites": [["Co", "4i", 0.2052, 0, 0.3283], ["Nb", "4i", 0.1049, 0, 0.7365], ["O", "4i", 0.0569, 0, 0.3625], ["O", "4i", 0.1438, 0, 0.026], ["O", "4i", 0.2639, 0, 0.6395], ["O", "4i", 0.3587, 0, 0.3025]], "relaxed_in": "r²SCAN+U (U = 2.3 eV on Co)", "starting_structure": "a measured one from the Crystallography Open Database"}, "ground_state": {"method": "r²SCAN+U", "program": "dft", "energy_above_hull_meV_per_atom": 48, "magnetic_order": "none"}, "notes_on_the_results": {"notes": ["As a check, a set that samples the zone more coarsely (2 special wavevectors, in supercells of up to 24 atoms) gives a mean coefficient of 3.0 × 10⁻⁶/K and a mean Grüneisen parameter of 0.69, both at 300 K. In one direction the two sets' coefficients differ by up to 0.5 × 10⁻⁶/K. Both sets were chosen by the learned potentials PET-OMAD and PET-MAD, which give 3.3 and 4.1 × 10⁻⁶/K for the mean coefficient at 300 K, on structures that the potentials relaxed and DFT didn't.", "At 100 K these wavevectors give a mean coefficient of 0.4 × 10⁻⁶/K, which may be far off and isn't counted as a result, since they stand poorly for the lowest modes.", "In the coarser set of wavevectors, the Grüneisen parameters of the groups of modes differ by up to 0.09, and their mean frequencies by up to 2%.", "Modes with a negative Grüneisen parameter cancel 10% of what the rest adds to the mean coefficient. In the coarser set that share is 12%.", "In so low a symmetry the expansion's principal directions needn't be the cell's axes. That of the lowest coefficient lies at 5° to a, 90° to b and 77° to c, and that of the highest at 85° to a, 90° to b and 13° to c. At the rate that holds at 300 K, β changes by −0.03° for each 1000 K.", "In DFT the crystal has no imaginary mode at the wavevectors that were calculated for these numbers, near the volume that zero-point motion gives it. It is stable throughout the zone in the learned potentials PET-OMAD, PET-MAD and PET-OMat, on structures that the potentials relaxed and DFT didn't.", "A separate calculation of its harmonic spectrum, by frozen waves, found no imaginary mode at its own wavevectors."]}, "run_times": {"this_property": ["The learned potential PET-OMAD, relaxation, and quasi-harmonic phonons in supercells (12-atom unit cell): 3.1 min on 4 vCPUs (AMD EPYC).", "The learned potential PET-MAD, relaxation, and quasi-harmonic phonons in supercells (12-atom unit cell): 5.0 min on 4 vCPUs (AMD EPYC).", "The learned potential PET-OMat, relaxation, and quasi-harmonic phonons in supercells (12-atom unit cell): 3.1 min on 4 vCPUs (AMD EPYC).", "r²SCAN+U single point, 56 runs (12 atoms, 160 k-points): 7 to 27 s each on 4 vCPUs, summing to 12 min.", "r²SCAN+U single point, 576 runs: from 10 s (24 atoms, 80 k-points) to 2.1 min (48 atoms, 48 k-points) on 16 vCPUs, summing to 5.8 h.", "Together these used 95 vCPU-hours."]}}